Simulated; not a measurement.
{"formula": "PdSnS", "space_group": "Pca2_1", "property": "Pockels effect", "method": {"name": "r²SCAN perturbation theory for χ⁽²⁾, the Raman tensors, the Born charges and the vibrations at Γ, in a clamped cell at 0 K and at low optical frequency", "program": "The DFT code, with our own scripts for combining those by Veithen, Gonze and Ghosez's formula", "known_error": "The error of these figures isn't known, since our tests against measurement counted no such run."}, "notes": ["Where a cation has a lone pair, as Pb, Bi and Sn can, r²SCAN can greatly overstate the polar distortion, as it did in PbTiO₃ and Sn₂P₂S₆.", "The values leave out spin–orbit coupling."], "caution": "Some of these results are doubtful; see the notes after them.", "values": {"largest_r_pm_per_V": null, "largest_n3r_pm_per_V": null, "largest_n3r_over_the_permittivity_along_the_field_pm_per_V": null}, "structure": {"cell": {"a": 6.181, "b": 6.186, "c": 6.15}, "sites": [["Pd", "4a", 0.0062, 0.2346, 0], ["Sn", "4a", 0.1128, 0.6354, 0.1096], ["S", "4a", 0.1228, 0.1299, 0.3764]], "relaxed_in": "r²SCAN", "starting_structure": "a calculated one from the Open Quantum Materials Database"}, "ground_state": {"method": "r²SCAN", "program": "dft", "energy_above_hull_meV_per_atom": 0, "magnetic_order": "none"}, "notes_on_the_results": {"notes": ["This run failed a check, so its figures are only in these notes, as calculated, and aren't given as values. In r²SCAN the gap is only 0.18 eV, under our limit of 0.3 eV, below which a response of third order may be far off. In r²SCAN the least direct gap is only 0.42 eV, under our limit of 0.7 eV, below which a response of third order depends strongly on the gap, and may not be converged.", "The electrons' response keeps r²SCAN's own gap, which is about 0.3 eV on its k-mesh, though a mesh can miss the band edges. The cell is clamped, as above its acoustic resonances, so the part that a piezoelectric strain adds is left out.", "r in pm/V, with its electrons' and its ions' parts in brackets, and x, y and z along a, b and c: r₃₃ = −2.58 (−2.24, −0.34), r₄₂ = +1.00 (+0.85, +0.15), r₅₁ = +0.57 (+0.21, +0.36), r₂₃ = −0.55 (+0.94, −1.49), r₁₃ = −0.48 (+0.20, −0.68), and symmetry gives the rest.", "The largest coefficient for any polarisation of the light and direction of the field is 2.58 pm/V, for light polarised along c and a field along c. The clamped permittivity along that field is 36.1.", "Of that coefficient, taken as positive, the electrons give +2.24 pm/V and the ions +0.34. The ions' largest parts come from the vibrations at 87 cm⁻¹ (+0.69 pm/V, with its kinetic energy 61% on Sn and 33% on Pd), 158 cm⁻¹ (−0.32 pm/V, with 57% on Sn, 24% on Pd and 19% on S) and 300 cm⁻¹ (+0.22 pm/V, with 91% on S).", "The electrons' refractive index n at low frequency is 4.943 for light polarised along a, 4.670 along b and 4.889 along c. A field E changes the refractive index n by −n³rE/2.", "The product n³r reaches 301 pm/V, for about the same light and field as r.", "The ratio of n³r to the clamped permittivity along the field reaches 8.34 pm/V, for about the same light and field as r.", "The remaining notes are on the crystal's structure and ground state.", "In r²SCAN, a gap as narrow as this crystal's is often half the real one, or less."]}, "run_times": {"this_property": ["r²SCAN DFPT Raman tensors and χ⁽²⁾ with their ground state (12 atoms, 4×4×4 k-mesh, 7×7×7 k-mesh for the density and further k-points of its own for the field's response): 61 min on 16 vCPUs (Intel Xeon).", "r²SCAN DFPT Γ-point phonons, permittivity and Born charges with their ground state (12 atoms, 144 k-points, 900-point k-mesh for the density and further k-points of its own for the field's response): 2.8 min on 16 vCPUs (AMD EPYC).", "Together these used 17 vCPU-hours."]}}